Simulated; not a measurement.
{"formula": "Sc2HfS5", "space_group": "Cmcm", "property": "electric field gradients and quadrupole couplings", "method": {"name": "r²SCAN", "program": "dft", "known_error": "In our tests on 74 crystals, 83 quadrupole couplings of various elements lay typically 10% from the measured ones, and within 25% four times in five, though small ones can be far off."}, "notes": ["The gradients are for atoms at rest. Vzz is the tensor's principal value of largest size. A coupling is the size of eQVzz/h, for the isotope's tabulated quadrupole moment Q (Stone, IAEA, INDC(NDS)-0833, 2021). A site's number counts its element's sites in the structure's order.", "Spin–orbit coupling is left out, which can move the gradients at and beside Hf. In our tests it moved some heavy elements' by next to nothing, and Bi's in Bi₂Se₃ by over half.", "The remaining notes are on the crystal's structure and ground state.", "The gap in r²SCAN is typically 20 to 30% too narrow, by our tests."], "caution": "Some of these results are doubtful; see the notes after them.", "values": {"sites": {"Sc": {"Vzz_1e21_V_per_m2": -0.4, "asymmetry": 0.52, "Vzz_axis": "towards a neighbouring S", "isotope": "45Sc", "quadrupole_coupling_size_MHz": 2.13, "highest_NQR_line_MHz": 0.443}, "Hf": {"Vzz_1e21_V_per_m2": 12.9, "asymmetry": 0.67, "isotope": "177Hf", "quadrupole_coupling_size_MHz": 1048, "highest_NQR_line_MHz": 214}, "S1": {"Vzz_1e21_V_per_m2": 2.86, "asymmetry": 0.93, "isotope": "33S", "quadrupole_coupling_size_MHz": 4.8, "highest_NQR_line_MHz": 2.72}, "S2": {"Vzz_1e21_V_per_m2": -1.92, "asymmetry": 0.39, "isotope": "33S", "quadrupole_coupling_size_MHz": 3.22, "highest_NQR_line_MHz": 1.65}, "S3": {"Vzz_1e21_V_per_m2": -0.32, "asymmetry": 0.24, "isotope": "33S", "quadrupole_coupling_size_MHz": 0.538, "highest_NQR_line_MHz": 0.271}}}, "structure": {"cell": {"a": 5.012, "b": 12.272, "c": 12.311}, "sites": [["Sc", "8f", 0, 0.1458, 0.0545], ["Hf", "4c", 0, 0.7997, 0.25], ["S", "4c", 0, 0.2482, 0.25], ["S", "8f", 0, 0.0474, 0.6216], ["S", "8f", 0, 0.3186, 0.5742]], "relaxed_in": "r²SCAN", "starting_structure": "a calculated one from the Alexandria database"}, "ground_state": {"method": "r²SCAN", "program": "dft", "energy_above_hull_meV_per_atom": 76, "magnetic_order": "none"}, "notes_on_the_results": {"notes": ["Where the asymmetry is near 1, Vzz's sign and axis say little."]}, "run_times": {"this_property": ["r²SCAN single point with electric field gradients (16 atoms, 108 k-points): 29 s on 4 vCPUs (AMD EPYC)."]}}